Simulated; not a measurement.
{"formula": "CrMn2Si6", "space_group": "C222", "property": "magnetocrystalline anisotropy and orbital moments", "method": {"name": "r²SCAN with spin–orbit coupling, in the projected form, by second variation, without the spins' canting", "program": "dft", "known_error": "Our tests hardly cover such a crystal, and so don't give its error. r²SCAN has no unique form for spins that can tilt. On 60 random magnets with small cells, in the DFT code but with older PAW data and coarser k-meshes, the spin–orbit part in its multicollinear form, which we trust less, differed from the projected form's by a median of 21%, and had the other sign for 6."}, "notes": ["In the calculated order, spins are parallel out to 3.13 Å, and opposed in all of the Mn–Mn pairs at 4.33 Å and in half at 4.37 Å. The real crystal's pattern can be another.", "The anisotropy is for 0 K, and includes the dipolar energy. We haven't tested the orbital moments against measurements.", "The remaining notes are on the crystal's structure and ground state.", "r²SCAN puts the magnetic metals Cr, Fe and Co too low in energy beside many of their compounds, so one that has been made can seem unstable, most of all where that element is among its competing phases.", "r²SCAN can choose the wrong magnetic order, or give one to a crystal that really has none."], "caution": "Some of these results are doubtful; see the notes after them.", "values": {"anisotropy_constant_MJ_per_m3": 0.091, "anisotropy_energy_meV_per_magnetic_atom": 0.03, "easy_axis": "b", "hard_axis": "c", "direction_is_clear_of_the_known_error": false, "orbital_moments_μB": {"spins along b": {"Mn": 0.0}, "spins along a": {"Mn": 0.003}}}, "structure": {"cell": {"a": 4.373, "b": 7.481, "c": 6.381}, "sites": [["Cr", "2a", 0, 0, 0], ["Mn", "4k", 0.25, 0.25, 0.6753], ["Si", "4g", 0, 0.3338, 0], ["Si", "8l", 0.25, 0.0843, 0.3346]], "relaxed_in": "r²SCAN", "starting_structure": "a calculated one from the Alexandria database"}, "ground_state": {"method": "r²SCAN", "program": "dft", "energy_above_hull_meV_per_atom": 82, "magnetic_order": "antiferromagnetic"}, "notes_on_the_results": {"notes": ["These values may be far off, even in sign, since it is an insulator whose Mn has 3 of one spin's d orbitals, and none of the other's, over 80% full, but doesn't lie in an octahedron of anions.", "Spin–orbit coupling is added to the collinear state by second variation. In r²SCAN the spin moments within atomic spheres are Mn ±1.47 μB. Without spin–orbit coupling, and on a rough k-mesh, the gap is about 0.2 eV.", "The easiest direction comes out as b. Spins along a cost 0.0298 meV per magnetic atom more, and along c, the hardest, 0.0315. The barrier between the first two is K = 0.091 MJ/m³, to within about 0.002 from the k-points and their smearing. K is less than semilocal functionals usually miss by in an insulator, so which direction is easier isn't settled.", "In meV per magnetic atom, the energy along a less that along b is made of +0.042 from spin–orbit coupling in second variation and −0.012 from the dipolar fields between the atoms (without a sample's shape). Half the change in each element's spin–orbit energy is Cr −0.002, Mn +0.043, Si +0.001. That splits what two elements cause together equally between them, and would add up to the first part if second order were exact.", "Orbital moments are means over a site's atoms, projected on orthogonalised (Löwdin) atomic orbitals, in second variation, and positive where parallel to the atom's spin.", "The dipolar part is summed over the spin density of the run without spin–orbit coupling. It leaves out each atom's field on itself, taking an atom to be all the points that lie nearest to it.", "In its projected form, r²SCAN sees the spin density only along the direction that is being tested, so a tilt of the spins away from that direction has no exchange field. Symmetry lets the spins cant when they lie along some of these directions. The projected form leaves out the energy of that canting, which can exceed the whole anisotropy, and reverse its sign. Second variation in the multicollinear form, which includes canting but can also give an ion a false anisotropy, above all one of spin ½, would make the whole energy along a less that along b +0.0249 meV per magnetic atom, in place of +0.0298.", "The finest k-mesh has 768 points, with a smearing of 0.05 eV. The directions are compared by their free energies at that smearing. The PAW data and the cutoff, of 528 eV, are the defaults of the DFT code.", "The remaining notes are on the crystal's structure and ground state.", "Calculated moments can open a gap as narrow as this crystal's in one that is really a metal, as r²SCAN's do in TaSe₂, though a real gap may also be wider."]}, "run_times": {"this_property": ["r²SCAN single point (18 atoms, 96 k-points, spin-polarised): 30 s on 4 vCPUs (Intel Xeon).", "NumPy and SciPy, dipolar sum over the spin density: 11 s on 4 vCPUs (Intel Xeon).", "r²SCAN single point with force-theorem magnetic anisotropy, continued from the converged state, 2 runs (18 atoms, 96 k-points, 768-point k-mesh for the non-self-consistent bands, spin-polarised): 4.1 to 5.0 min each on 4 vCPUs (Intel Xeon).", "Together these used 39 vCPU-minutes."]}}